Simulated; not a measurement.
{"formula": "K3Ce3InS8", "space_group": "R-3m", "property": "magnetic ground state among collinear orders", "method": {"name": "r²SCAN+rVV10", "program": "dft", "known_error": "On compounds of Ce, Yb and the actinides in our tests, it told rightly whether a magnet has a net moment or is an antiferromagnet in 29 of 41, and gave moments to 30 of 43 that have no magnetic order. Its competing phases and elements may have used any of our builds. Put on one zero, their energies agreed within 0.13 meV per atom in nine of ten, but about one magnetic run in fifty ended in another state."}, "notes": ["The moments are spins alone, and a site's is that within a sphere whose radius is about 0.4 of its atom's shortest bond.", "r²SCAN leaves the 4f electron of trivalent Ce at the Fermi level, which can make an insulator a metal. A partly filled 4f shell has several states in r²SCAN, and a calculation can end in one that is up to 0.1 eV per atom above the lowest.", "r²SCAN+rVV10 can give a metal moments that are too large, or that the real one lacks, and can choose the wrong order.", "The moment on Ce is the spin alone, without the orbital moment, which opposes the spin and is usually larger."], "caution": "Some of these results are doubtful; see the notes after them.", "structure": {"cell": {"a": 8.154, "c": 22.096}, "sites": [["K", "9d", 0.5, 0, 0.5], ["Ce", "9e", 0.5, 0, 0], ["In", "3a", 0, 0, 0], ["S", "6c", 0, 0, 0.2639], ["S", "18h", 0.1601, 0.8399, 0.0664]], "relaxed_in": "r²SCAN+rVV10", "starting_structure": "a calculated one from the Alexandria database"}, "values": {"magnetic_order": "antiferromagnetic", "kind_of_order_is_decided_in_this_method": false, "net_moment_μB_per_formula_unit": 0.0, "site_moments_μB": {"Ce": [0.71, -0.71]}, "list_of_orders": [{"order": "the ground state's order (spins opposed in 2/3 of the Ce–Ce pairs at 4.07 Å, 1/3 at 7.05 Å and 1/3 at 7.74 Å)", "energy_meV_per_magnetic_atom": -60}, {"order": "spins opposed in 2/3 of the Ce–Ce pairs at 4.07 Å, 2/3 at 7.05 Å and 2/3 at 7.74 Å", "energy_meV_per_magnetic_atom": -59}, {"order": "parallel spins", "energy_meV_per_magnetic_atom": 0}, {"order": "spins opposed in none of the Ce–Ce pairs at 4.07 Å, none at 7.05 Å and all at 7.74 Å", "energy_meV_per_magnetic_atom": 0.0}]}, "ground_state": {"method": "r²SCAN+rVV10", "program": "dft", "energy_above_hull_meV_per_atom": 49}, "notes_on_the_results": {"notes": ["By their coarse meshes of k-points, the list's energies can be several meV off.", "The magnetic order is undecided, since the lowest states are too close to rank with confidence. One of them has a net moment of 0.7 μB per formula unit, and the values are for another. Spins are opposed in 2/3 of the Ce–Ce pairs at 4.08 Å. The spins form (110) layers 2.0 Å apart, two up and two down.", "This is the lowest state found from five collinear starts. The list's distances and energies, per Ce, are from rougher runs with fewer k-points, on the structure relaxed from parallel spins. With the two compared states relaxed and with the full k-points, this state lies 60 meV per Ce below parallel spins. The list leaves out the state without moments, which lies at +256.", "In our runs on such 4f spins, the parallel order and the best opposed one mostly lie within a few meV, so a difference this large probably comes from another filling of the 4f orbitals. So the order is in doubt.", "The ground state's Fermi level lies less than 0.1 eV above a gap of about 1.2 eV, with 4 electrons between them for every 30 atoms, and less than 0.1 eV below a gap of about 0.6 eV, with 2 holes between them for every 30 atoms."]}}